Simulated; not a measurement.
{"material": "amorphous SiO₂/largely crystalline HfO₂ with an oxide layer of In, at 10.9×10¹⁴ cations/cm²", "family": "thinner and thicker dipole layers between amorphous silica and largely crystalline hafnia", "design": {"dopant": "In", "codopant": null, "share": 50, "cations": 12}, "added_cations_1e14_per_cm2": {"In": 10.88}, "method": "Learned potentials made this structure. NEP89 quenched the two films, and PET-MAD relaxed them, and then, with every mass set to 25 u, melted the middle of the stack at 5000 K, held it at 3200 K for 4.5 ps, cooled it to 1400 K in 9 ps and then to 100 K, and relaxed it. r²SCAN at 500 eV (PAW, Γ point, dipole correction) then relaxed it for up to 12 steps, towards 0.12 eV/Å. Atoms tagged 0 stayed where the potentials put them, and those tagged 2 moved as one body. The undoped stacks' and crystalline oxides' values were calculated beforehand in the DFT code, with the same PAW files. A threshold shift is the vacuum step of a blank, which is the same stack with a layer of HfO₂, less this stack's. The blank's layer has as many cations as this one. What HSE06 adds to the blank is taken from a blank with eight. No cell was tested for whether bonds still join the silica to the hafnia.", "check_against_measurements": "At this dose the method failed its check. With La, Al and Y, mean shifts from the blank were 0.37 V off, where predicting no shift gives 0.29, though the three came out in the measured order. From the stack with no layer, which wasn't the check's zero, they were 0.20 V off. The measured values were interpolated or scaled from other doses, and the other elements and quantities are unchecked at this one. No measured shift was compared for In.", "limits": "There is no silicon channel, gate metal or fixed charge, and the layer was put at the interface by hand. The potentials have no explicit long-range electrostatics. PET-MAD's energies favour large dipoles more than r²SCAN's do, so it probably exaggerates differences between layers. The slab's free faces can set its gap. The melt's height is fixed by an assumed volume for each oxide, which the added thickness mostly repeats.", "note": "This is one small glass. Its step scatters from glass to glass by 0.6 to 1.2 V, depending on the layer, so only the mean of many is a prediction. A state's shares are as the DFT code divides it among the atoms, and another division would give other shares.", "zero_of_the_shifts": "The blank only adds HfO₂ to HfO₂, which should shift nothing, yet its vacuum step lies 0.41 ± 0.05 V from that of the stack with no layer, for an unknown cause. So the zero of these shifts is unsure by about that much, and those from the blank were mostly more negative than the measured ones. This layer's mean shift is negative from the blank and positive from the stack with no layer, so the calculation doesn't show which way it moves a threshold.", "threshold_shift_of_all_cells_V": {"mean": -0.212, "standard_error": 0.07, "cells": 126, "mean_from_the_stack_with_no_layer": 0.197}, "r2SCAN": {"vacuum_step_hafnia_less_silica_eV": -0.984, "slab_gap_eV": 2.11, "highest_filled_state_shares": {"Si": 0.0, "O": 0.95, "Hf": 0.04, "In": 0.0}, "lowest_empty_state_shares": {"Si": 0.02, "O": 0.54, "Hf": 0.02, "In": 0.42}, "threshold_shift_V": -1.009, "largest_force_left_eV_per_angstrom": 0.089, "dopants": {"In": {"effective_coordination_number": 4.9, "oxygen_bond_angstrom": 2.14, "share_of_its_oxygens_on_Si": 0.34, "share_of_its_oxygens_on_Hf": 0.54}}, "Si_O_Si_bridges": 43, "oxygens_on_one_Si": 10, "O_O_bonds": 0}, "structure_from_the_learned_potentials": {"cell_angstrom": [10.5, 10.5, 30.0], "elements": "Si Si Si O O Si O Si O O O O O Si O Si O Si O O O Si O O Si O O O O O Si Si Si O Si Si O Si O O O O Si O Si O O O O O Si Si O O O Si Si O O O Si O O Si O O O O O O O O O O Hf O Hf Hf Hf O O Hf O O O O O O Hf Hf O Hf Hf O O Hf Hf O O Hf Hf Hf O O O Hf O Hf O Hf Hf O O O O O Hf O O Hf O O O O O O O O O O Hf O O O O O Hf O O Hf O O O Hf In In In O O O In In O O In O O In O O O O In In O O O O O In In O O In", "tags": "011111111000010101011101111100100011001111100111110000000001000010010111211122221121122112212122121221212111221211121122111121211211222121222221111111111111111111111111111111", "positions_angstrom": [[6.223, 4.49, 6.38], [5.972, 4.275, 9.503], [8.354, 2.625, 10.446], [3.898, 2.941, 12.692], [10.163, 5.722, 11.162], [1.178, 5.514, 10.57], [1.084, 4.838, 9.116], [1.119, 8.701, 12.629], [1.167, 5.634, 17.455], [4.187, 0.811, 5.73], [7.568, 8.087, 5.831], [6.368, 3.982, 7.908], [7.666, 4.291, 5.632], [1.012, 4.781, 16.061], [9.73, 7.758, 7.312], [5.582, 0.266, 11.428], [4.166, 2.169, 7.924], [7.601, 1.898, 13.221], [9.373, 4.705, 7.567], [8.586, 2.366, 12.021], [4.691, 9.7, 12.275], [4.046, 8.427, 11.49], [4.89, 8.663, 6.185], [1.127, 9.822, 13.706], [9.126, 6.753, 11.865], [6.58, 5.734, 9.69], [8.084, 7.449, 10.759], [6.758, 10.011, 10.578], [3.679, 10.112, 8.023], [10.27, 10.38, 7.04], [7.421, 0.043, 9.17], [9.988, 9.17, 8.054], [6.169, 7.696, 6.64], [6.127, 0.39, 8.205], [6.626, 7.301, 9.882], [3.798, 4.306, 11.814], [9.416, 6.224, 5.283], [9.2, 7.764, 5.778], [9.601, 3.433, 9.874], [2.197, 4.678, 11.493], [2.756, 7.96, 12.574], [0.895, 9.316, 11.165], [1.707, 8.573, 9.982], [8.571, 9.499, 8.731], [10.389, 3.931, 8.579], [5.327, 7.645, 10.853], [8.307, 1.328, 9.508], [6.897, 3.274, 10.356], [1.714, 6.992, 10.217], [8.5, 0.956, 14.147], [9.216, 4.729, 5.936], [3.746, 9.859, 6.403], [6.428, 7.874, 8.264], [5.076, 3.48, 5.775], [2.205, 9.547, 5.863], [0.645, 10.102, 5.707], [0.906, 2.618, 6.037], [0.977, 9.071, 8.674], [0.717, 1.18, 5.235], [4.533, 4.202, 10.296], [3.995, 2.358, 6.304], [5.842, 6.102, 6.342], [2.51, 2.918, 5.912], [4.596, 0.791, 8.686], [4.631, 0.974, 10.298], [0.59, 2.769, 7.657], [10.373, 3.712, 5.361], [3.253, 8.959, 10.191], [10.183, 8.895, 5.012], [8.328, 6.186, 13.147], [6.243, 1.2, 12.564], [4.382, 5.558, 12.66], [9.772, 4.664, 23.166], [8.038, 0.803, 21.339], [0.974, 4.932, 19.539], [4.323, 5.612, 17.495], [1.023, 0.529, 23.459], [6.272, 8.438, 24.556], [2.768, 3.191, 24.558], [6.272, 9.912, 23.167], [6.112, 3.523, 19.065], [9.763, 2.323, 20.923], [6.271, 1.939, 22.973], [2.824, 3.644, 19.029], [6.477, 8.887, 19.301], [4.52, 1.895, 24.931], [1.022, 1.9, 24.931], [4.412, 0.784, 21.14], [6.202, 2.247, 20.861], [9.772, 3.193, 24.559], [2.773, 9.914, 23.173], [9.759, 7.473, 20.861], [6.269, 3.19, 24.558], [6.347, 0.894, 19.382], [1.022, 7.148, 24.932], [9.775, 8.442, 24.56], [4.698, 9.892, 19.409], [2.772, 1.942, 22.973], [4.572, 8.532, 20.992], [4.521, 0.528, 23.458], [4.519, 5.776, 23.452], [8.096, 10.098, 19.656], [6.275, 7.188, 22.969], [4.631, 6.01, 21.209], [8.018, 1.895, 24.93], [0.958, 10.13, 19.689], [6.405, 6.177, 19.128], [2.755, 2.272, 20.819], [8.023, 7.145, 24.925], [1.021, 5.781, 23.456], [6.37, 7.419, 20.834], [1.018, 4.342, 24.985], [1.029, 3.416, 20.997], [7.569, 6.223, 16.042], [2.26, 1.214, 19.182], [4.52, 4.336, 24.979], [2.736, 1.922, 17.266], [1.011, 6.074, 21.306], [9.778, 1.944, 22.975], [2.772, 8.44, 24.558], [2.311, 8.354, 15.978], [4.481, 3.362, 21.019], [0.807, 0.608, 17.25], [1.022, 0.828, 21.357], [8.02, 4.337, 24.981], [7.986, 6.083, 21.33], [9.774, 9.914, 23.172], [8.074, 8.609, 21.143], [9.862, 3.563, 19.053], [6.271, 4.662, 23.166], [2.754, 7.603, 20.937], [7.958, 3.032, 16.92], [4.523, 7.143, 24.925], [2.77, 7.191, 22.971], [9.782, 7.194, 22.972], [0.999, 8.638, 21.157], [8.02, 5.776, 23.454], [9.807, 8.946, 19.283], [2.768, 4.664, 23.17], [8.021, 0.526, 23.458], [4.524, 9.585, 24.983], [8.02, 9.586, 24.984], [1.024, 9.59, 24.988], [4.522, 4.85, 19.457], [6.148, 1.901, 17.43], [8.033, 4.811, 19.484], [9.191, 6.998, 14.851], [8.072, 0.41, 17.517], [4.601, 8.438, 17.709], [2.96, 0.797, 15.47], [7.942, 4.318, 15.331], [3.537, 6.528, 14.224], [2.666, 9.035, 19.3], [2.125, 5.304, 15.022], [4.538, 2.114, 14.441], [10.003, 5.074, 15.382], [10.311, 7.678, 12.785], [2.8, 7.099, 17.535], [4.461, 2.856, 16.4], [5.839, 0.429, 15.476], [4.303, 0.633, 17.807], [1.099, 3.189, 16.504], [9.71, 2.017, 17.53], [7.82, 10.229, 15.602], [2.698, 6.251, 19.459], [9.406, 8.865, 15.608], [6.884, 3.107, 14.064], [7.983, 3.307, 20.971], [9.77, 0.986, 19.443], [5.878, 6.882, 17.029], [4.199, 9.595, 15.953], [4.946, 7.704, 15.147], [9.765, 6.1, 19.388], [0.885, 9.837, 15.677]]}, "structure_after_r2SCAN": {"cell_angstrom": [10.5, 10.5, 30.0], "elements": "Si Si Si O O Si O Si O O O O O Si O Si O Si O O O Si O O Si O O O O O Si Si Si O Si Si O Si O O O O Si O Si O O O O O Si Si O O O Si Si O O O Si O O Si O O O O O O O O O O Hf O Hf Hf Hf O O Hf O O O O O O Hf Hf O Hf Hf O O Hf Hf O O Hf Hf Hf O O O Hf O Hf O Hf Hf O O O O O Hf O O Hf O O O O O O O O O O Hf O O O O O Hf O O Hf O O O Hf In In In O O O In In O O In O O In O O O O In In O O O O O In In O O In", "tags": "011111111000010101011101111100100011001111100111110000000001000010010111211122221121122112212122121221212111221211121122111121211211222121222221111111111111111111111111111111", "positions_angstrom": [[6.223, 4.49, 6.38], [6.008, 4.313, 9.485], [8.357, 2.628, 10.336], [3.886, 2.986, 12.487], [10.281, 5.962, 11.075], [1.265, 5.604, 10.468], [1.096, 4.849, 9.066], [1.151, 8.752, 12.59], [1.138, 6.0, 17.195], [4.187, 0.811, 5.73], [7.568, 8.087, 5.831], [6.368, 3.982, 7.908], [7.666, 4.291, 5.632], [0.978, 5.088, 15.843], [9.73, 7.758, 7.312], [5.635, 0.359, 11.418], [4.166, 2.169, 7.924], [7.608, 2.095, 13.118], [9.373, 4.705, 7.567], [8.618, 2.255, 11.868], [4.778, 9.756, 12.252], [4.081, 8.52, 11.458], [4.89, 8.663, 6.185], [1.157, 10.049, 13.452], [9.174, 6.846, 11.859], [6.689, 5.741, 9.718], [8.097, 7.532, 10.778], [6.864, 10.175, 10.593], [3.679, 10.112, 8.023], [10.27, 10.38, 7.04], [7.458, 0.103, 9.124], [9.988, 9.17, 8.054], [6.169, 7.696, 6.64], [6.127, 0.39, 8.205], [6.66, 7.318, 9.872], [3.825, 4.397, 11.708], [9.416, 6.224, 5.283], [9.2, 7.764, 5.778], [9.593, 3.529, 9.895], [2.232, 4.78, 11.439], [2.786, 8.033, 12.523], [0.806, 9.12, 11.078], [1.771, 8.558, 9.926], [8.571, 9.499, 8.731], [10.389, 3.931, 8.579], [5.333, 7.715, 10.784], [8.356, 1.422, 9.279], [6.878, 3.249, 10.325], [1.978, 6.978, 10.02], [8.51, 1.344, 14.201], [9.216, 4.729, 5.936], [3.746, 9.859, 6.403], [6.428, 7.874, 8.264], [5.076, 3.48, 5.775], [2.205, 9.547, 5.863], [0.645, 10.102, 5.707], [0.906, 2.618, 6.037], [0.977, 9.071, 8.674], [0.717, 1.18, 5.235], [4.542, 4.315, 10.194], [3.995, 2.358, 6.304], [5.842, 6.102, 6.342], [2.51, 2.918, 5.912], [4.596, 0.791, 8.686], [4.649, 1.007, 10.288], [0.59, 2.769, 7.657], [10.373, 3.712, 5.361], [3.242, 9.124, 10.226], [10.183, 8.895, 5.012], [8.38, 6.246, 13.13], [6.246, 1.31, 12.562], [4.462, 5.596, 12.592], [9.668, 5.101, 22.874], [7.944, 1.25, 21.052], [0.85, 5.353, 19.244], [4.222, 6.004, 17.178], [0.918, 0.966, 23.167], [6.167, 8.875, 24.264], [2.663, 3.628, 24.267], [6.167, 10.348, 22.875], [6.062, 3.956, 18.775], [9.681, 2.747, 20.636], [6.167, 2.376, 22.682], [2.815, 3.933, 18.664], [6.36, 9.334, 19.049], [4.415, 2.332, 24.64], [0.917, 2.336, 24.64], [4.328, 1.205, 20.89], [6.132, 2.691, 20.595], [9.667, 3.63, 24.267], [2.668, 10.351, 22.881], [9.643, 7.907, 20.574], [6.164, 3.627, 24.266], [6.227, 1.338, 19.124], [0.917, 7.584, 24.64], [9.67, 8.879, 24.268], [4.58, 10.324, 19.136], [2.668, 2.379, 22.681], [4.426, 8.949, 20.695], [4.417, 0.965, 23.166], [4.415, 6.213, 23.16], [7.986, 10.532, 19.394], [6.17, 7.625, 22.678], [4.55, 6.429, 20.92], [7.913, 2.332, 24.638], [0.85, 10.527, 19.387], [6.285, 6.601, 18.856], [2.686, 2.66, 20.544], [7.918, 7.582, 24.633], [0.916, 6.218, 23.164], [6.247, 7.854, 20.562], [0.913, 4.779, 24.693], [0.964, 3.831, 20.654], [7.529, 6.564, 15.846], [2.283, 1.5, 18.954], [4.416, 4.773, 24.688], [2.694, 2.307, 17.082], [0.893, 6.505, 21.004], [9.673, 2.381, 22.683], [2.668, 8.877, 24.266], [2.213, 8.725, 15.741], [4.393, 3.788, 20.719], [0.733, 0.987, 17.048], [0.912, 1.256, 21.058], [7.915, 4.774, 24.689], [7.889, 6.518, 21.023], [9.67, 10.351, 22.88], [7.963, 9.04, 20.87], [9.75, 3.988, 18.753], [6.166, 5.098, 22.874], [2.631, 7.989, 20.648], [7.889, 3.443, 16.558], [4.418, 7.58, 24.633], [2.666, 7.628, 22.68], [9.678, 7.63, 22.681], [0.896, 9.066, 20.866], [7.916, 6.213, 23.162], [9.679, 9.366, 19.006], [2.664, 5.101, 22.878], [7.917, 0.963, 23.167], [4.419, 10.022, 24.691], [7.916, 10.023, 24.692], [0.919, 10.027, 24.697], [4.438, 5.249, 19.16], [6.128, 2.326, 17.176], [7.94, 5.241, 19.18], [9.247, 7.324, 14.842], [7.954, 0.824, 17.306], [4.544, 8.814, 17.458], [2.862, 1.114, 15.23], [7.912, 4.715, 14.915], [3.637, 6.608, 14.142], [2.514, 9.338, 18.941], [2.057, 5.532, 14.745], [4.514, 2.277, 14.254], [9.969, 5.384, 15.233], [10.327, 7.758, 12.88], [2.721, 7.541, 17.332], [4.437, 3.182, 16.131], [5.768, 0.653, 15.23], [4.249, 0.994, 17.506], [1.037, 3.51, 16.303], [9.617, 2.435, 17.222], [7.731, 10.476, 15.463], [2.63, 6.568, 19.213], [9.396, 9.247, 15.423], [6.889, 3.423, 13.718], [7.904, 3.748, 20.691], [9.682, 1.417, 19.152], [5.829, 7.257, 16.793], [4.105, 9.885, 15.682], [4.926, 7.984, 14.91], [9.675, 6.536, 19.079], [0.887, 10.309, 15.402]]}, "run_times": ["melt and quench of 2 cells with the learned potential PET-MAD, 64 runs (174 atoms): 3,226 to 5,689 s each on 4 vCPUs (AMD EPYC, Intel Xeon).", "r²SCAN relaxation, 127 runs (174 atoms): 132 to 1,174 s each on 16 vCPUs (AMD EPYC, Intel Xeon).", "HSE06 single point, 4 runs (174 atoms): 539 to 1,012 s each on 16 vCPUs (AMD EPYC, Intel Xeon)."]}